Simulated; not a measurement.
{"formula": "Sr5Al5Ge", "space_group": "P-6m2", "property": "optical response and colour of a metal", "method": {"name": "r²SCAN", "program": "dft", "known_error": "In our tests on 21 metals, its reflectance near 633 nm missed the measured one by 4 percentage points in the median, but by 19 to 28 in copper, TiN and AuAl₂, and in an earlier test by 38 in VN."}, "notes": ["The spectrum is that of independent particles, without local fields or spin–orbit coupling. The free electrons' damping isn't calculated, but taken as 0.1 eV. The transitions between bands are smeared by 0.1 eV, and their lifetimes, which would smooth peaks and dips, are left out.", "A reflectance is a flat surface's at normal incidence, and the colour is that of its mirror reflection in daylight. They and ε are means over polarisations. The film is free-standing and has that mean ε, and the sunlight is AM1.5G. The sphere is far smaller than the wavelength, and a value for a range is a mean over photon energy. The dip is the lowest clear local minimum from 390 to 750 nm, and its place is only rough.", "The lowest plasmon is taken as the first energy at which ε₁ rises through zero with an ε₂ under 2, or under 5 if that zero is sharp. The strongest peak of energy loss can lie far higher. Over 8 eV ε₁ often grazes zero, so the plasmon can be many eV wide, and another zero could have counted. Its energy hasn't been tested against measurement."], "values": {"unscreened_plasma_energy_of_free_electrons_eV": 2.45, "least_unscreened_plasma_energy_over_polarisations_eV": 2.36, "polarisation_of_plasmon_and_onset": "none, as they are those of the mean ε", "lowest_plasmon_eV": 11.53, "interband_onset_eV": null, "reflectance_percent": {"450 nm": 51, "550 nm": 54, "633 nm": 54, "650 nm": 54}, "permittivity_at_633_nm": {"ε1": 0.93, "ε2": 21}, "dip_in_reflectance": {"wavelength_nm": 400, "reflectance_percent": 49}, "interband_ε2": {"0.5 eV": 22, "0.75 eV": 19, "1 eV": 23, "1.25 eV": 30, "1.5 eV": 25, "2 eV": 21, "3 eV": 12, "5 eV": 4.9}, "colour_CIELAB": {"L*": 79, "a*": -1, "b*": 3, "C*": 3}, "sunlight_absorbed_by_an_opaque_piece_percent": 46, "daylight_through_a_10_nm_film_percent": 24, "width_of_hyperbolic_range_eV": 0.0, "absorption_of_a_small_sphere_in_water_um2_per_um3": {"400 to 700 nm": 17, "700 to 1350 nm": 4.6}, "mean_interband_ε2_from_800_to_2500_nm": 24}, "structure": {"cell": {"a": 5.761, "c": 10.729}, "sites": [["Sr", "1a", 0, 0, 0], ["Sr", "2h", "1/3", "2/3", 0.3205], ["Sr", "2i", "2/3", "1/3", 0.1917], ["Al", "2g", 0, 0, 0.3074], ["Al", "3k", 0.8277, 0.1723, 0.5], ["Ge", "1c", "1/3", "2/3", 0]], "relaxed_in": "r²SCAN", "starting_structure": "a calculated one from the Alexandria database"}, "ground_state": {"method": "r²SCAN", "program": "dft", "energy_above_hull_meV_per_atom": 28, "magnetic_order": "none"}, "notes_on_the_results": {"notes": ["The free electrons' plasma energy is 2.45 eV (2.5 across c and 2.4 along c). The mean ε₁ first rises through zero at 0.52 eV, but with an ε₂ of 26 that is too damped to count as a plasmon. The lowest zero that is sharp, or has little loss, is the plasmon at 11.53 eV.", "Up to 8 eV, the mean ε₂ of the transitions between bands has a local peak of 30 at 1.3 eV. It is already over 1 at 0.3 eV, the lowest energy that is looked at, so no onset is given. A clear window, in which it stays under 1 just above the plasmon, is looked for only where the plasmon lies under 5 eV.", "At 633 nm, depending on the polarisation, it reflects 53% across c and 56% along c, a contrast of 3 points.", "The absorption of a small sphere of it in water has no strong, clear peak between 0.5 and 5 eV, but rises to 105 μm² per μm³ by 5 eV. The sphere's plasmon needs ε₁ near −3.5 and a small ε₂.", "From 0.39 eV to 0.57 eV, ε₁ is negative for one polarisation and positive for another, and that is the widest of several such stretches. But to count as hyperbolic it has to be larger in size than ε₂ in both, and no such range is 0.05 eV wide. Within that stretch it comes nearest at 0.43 eV, where ε is −8.3 + 39i across c and 5.0 + 20i along c."]}, "run_times": {"this_property": ["r²SCAN single point with independent-particle optics (11 atoms, 256 k-points, 109 empty bands, k·p interpolation between the k-points): 36 min on 4 vCPUs (AMD EPYC)."]}}